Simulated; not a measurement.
{"formula": "V5Zn2Ga2", "space_group": "C2/m", "property": "plasma frequency and Fermi velocity", "method": {"name": "r²SCAN", "program": "The DFT code and BoltzTraP2 26.3.1", "known_error": "In our tests on 28 metals, its plasma frequencies missed the measured ones by 13% in the median and were mostly too high, most of all in the magnets Fe and FeSn, at 1.7 and 2.6 times the measured."}, "notes": ["BoltzTraP2 interpolated the bands from 614 irreducible k-points. The sums over the Fermi surface are at 300 K, without spin–orbit coupling. The plasma frequency is Drude's, unscreened. All electrons are taken to have one mean free path λ, which isn't calculated. Correlations that make electrons heavier are left out.", "These are the figures of the magnetic order that is given, and can change much with that order.", "The remaining notes are on the crystal's structure and ground state.", "r²SCAN can give a metal moments that are too large, or that the real one lacks, and can choose the wrong order."], "values": {"plasma_frequency_eV": 2.07, "rms_fermi_velocity_1e5_m_per_s": 1.92, "resistivity_times_mean_free_path_1e-16_ohm_m2": 24.3, "lowest_plasma_frequency_eV": 1.34, "highest_plasma_frequency_eV": 2.74, "resistivity_times_mean_free_path_along_best_axis_1e-16_ohm_m2": 14.7, "resistivity_times_mean_free_path_along_worst_axis_1e-16_ohm_m2": 48.9}, "structure": {"cell": {"a": 12.674, "b": 4.149, "c": 5.218, "beta": 112.21}, "sites": [["V", "2a", 0, 0, 0], ["V", "4i", 0.1117, 0, 0.6522], ["V", "4i", 0.4327, 0, 0.6479], ["Zn", "4i", 0.2182, 0, 0.3032], ["Ga", "4i", 0.3566, 0, 0.0415]], "relaxed_in": "r²SCAN", "starting_structure": "a calculated one from the Alexandria database"}, "ground_state": {"method": "r²SCAN", "program": "dft", "energy_above_hull_meV_per_atom": 91, "magnetic_order": "antiferromagnetic"}, "notes_on_the_results": {"notes": ["The plasma frequency is 2.74 eV along b, 1.86 at 10° from c and 1.34 at 10° from the normal to the bc plane, with a root mean square of 2.07. On their own k-mesh, these sums have 0.63 states per eV and atom at the Fermi level.", "The resistivity times λ is 14.7 × 10⁻¹⁶ Ω m² along b, 28.8 at 12° from c and 48.9 at 12° from the normal to the bc plane, with a harmonic mean of 24.3."]}, "run_times": {"this_property": ["r²SCAN single point with band energies, 5 runs (18 atoms, 384 k-points, spin-polarised): from 41 s (bands at 85 k-points) to 92 s (bands at 320 k-points) on 16 vCPUs (AMD EPYC), summing to 5.5 min.", "BoltzTraP2, band interpolation and Boltzmann transport, 3 runs (18 atoms, 16 bands): from 6 s (85 irreducible k-points) to 7 s (262 irreducible k-points) on 4 vCPUs (Intel Xeon), summing to 19 s.", "Together these used 90 vCPU-minutes."]}}